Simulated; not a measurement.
{"formula": "PbMn2F8", "space_group": "I-42m", "property": "refractive index and optical absorption", "method": {"name": "r²SCAN+U by independent particles, moved to HSE06's gap, without excitons, local fields, phonons or spin–orbit coupling", "program": "dft", "known_error": "We have no test on magnets, and in our tests on 54 other crystals with direct gaps over 1.2 eV, it missed the refractive index measured below the gap by 3% on average."}, "notes": ["In a magnet one shift for all transitions is crude, and those within an ion's own shell, which colour many such crystals, are missing. If p, d or f levels of Pb form a band edge, spin–orbit coupling mixes them, which can brighten a weak or forbidden transition, though not one that parity forbids, and can shrink the spread between polarisations.", "Spin–orbit coupling, which is left out, narrows the band gap by an estimated 0.10 eV, and may move the onsets by as much.", "The onsets share the error of HSE06's gap. In our tests on 44 magnetic insulators of 3d metals, HSE06 missed the measured gap, mostly an edge of absorption, by 0.7 eV on average, and was usually too wide.", "The remaining notes are on the crystal's structure and ground state.", "In our tests on five chlorides and bromides, the gap in r²SCAN with a U was up to 1.5 eV too narrow. We have tested no fluoride, whose gap may be several eV too narrow.", "With spin–orbit coupling a gap in r²SCAN+U is usually too narrow, so it needn't be nearer the real one than the gap without.", "r²SCAN+U can choose the wrong magnetic order, or give one to a crystal that really has none."], "caution": "The crystal's structure or ground state is in some doubt; see the notes after the results.", "values": {"refractive_index_at_long_wavelengths": 1.69, "electronic_permittivity": 2.85, "refractive_index_at_589_nm": 1.72, "refractive_index_at_589_nm_by_polarisation": {"across c": 1.71, "along c": 1.76}, "birefringence_at_long_wavelengths": 0.053, "birefringence_at_589_nm": 0.053, "abbe_number": 25, "onset_of_direct_absorption_at_1_per_μm_eV": 3.84, "onset_above_band_gap_eV": 0.14, "onset_of_direct_absorption_at_10_per_μm_eV": 4.28, "direct_absorption_at_589_nm_per_μm": 0, "efficiency_of_an_ideal_solar_cell_0.5_μm_thick_by_direct_absorption_percent": 0.3}, "structure": {"cell": {"a": 4.94, "c": 12.162}, "sites": [["Pb", "2a", 0, 0, 0], ["Mn", "4e", 0, 0, 0.3059], ["F", "8i", 0.187, 0.187, 0.4112], ["F", "8i", 0.1876, 0.1876, 0.195]], "relaxed_in": "r²SCAN+U (U = 1.7 eV on Mn)", "starting_structure": "a calculated one from the Open Quantum Materials Database"}, "ground_state": {"method": "r²SCAN+U", "program": "dft", "energy_above_hull_meV_per_atom": 0, "magnetic_order": "ferromagnetic", "kind_of_order_is_decided_in_this_method": false}, "notes_on_the_results": {"notes": ["Every transition is moved up by 1.75 eV, which makes the least direct gap 3.72 eV, as in HSE06. That is also its band gap, to within 0.02 eV.", "The transition across r²SCAN+U's least direct gap, at Γ, is weak: its Kane energy 2|p|²/m is 0.09 eV, as a mean over polarisations (0.13 across c and 0.00 along c). That is summed over the 2 transitions within about 0.03 eV of the lowest. No transition at that point up to 3.0 eV higher has a mean Kane energy of 1 eV.", "Some polarisation reaches 1 per μm at 3.81 eV, and at 3.92 eV all of them do, a spread of 0.10 eV. By axis, it is first reached at 3.81 eV across c and 3.92 eV along c.", "Up to 11 eV, the mean ε₂, smoothed by 0.1 eV, has 5 peaks, of which the lowest in energy and the most prominent are 1.3 at 4.4 eV, 1.2 at 5.6 eV, 3.2 at 8.6 eV and 3.2 at 10.2 eV.", "The remaining notes are on the crystal's structure and ground state.", "The crystal's relaxation began in space group I-4 with 11 atoms in the primitive cell, and ended within 0.03 Å of the higher symmetry of space group I-42m.", "The magnetic order is undecided, since the lowest states are too close to rank with confidence.", "The gap depends on the order: in r²SCAN+U and on the same k-points, another state, with opposed spins and no net moment, has a gap that is 0.12 eV wider."]}, "run_times": {"this_property": ["HSE06 single point with band energies (11 atoms, 75 k-points, bands at 4 k-points, spin-polarised): 41 s on 16 vCPUs (Intel Xeon).", "r²SCAN+U single point with independent-particle optics (11 atoms, 432 k-points, 97 bands, k·p interpolation between the k-points, spin-polarised): 3.9 min on 4 vCPUs (Intel Xeon).", "r²SCAN+U single point with independent-particle optics (11 atoms, 432 k-points, 1 k-point for the optics, 27 empty bands, spin-polarised): 3.2 min on 4 vCPUs (Intel Xeon).", "Together these used 39 vCPU-minutes."]}}